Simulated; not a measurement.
{"formula": "NdAsO4", "space_group": "P2_1/c", "property": "effective masses", "method": {"name": "r²SCAN without spin–orbit coupling or phonons, as the bare bands' conductivity masses, averaged over each edge's carriers at 300 K", "program": "Our DFT code and BoltzTraP2 26.3.1"}, "notes": ["A carrier's mass is the harmonic mean over directions.", "The distance to the next band is the least at one k-point, among the states within 0.1 eV of the edge.", "Real 4f levels, which are left out, can lie within the gap, and then take the place of a band edge.", "Coordinates of k are in the reciprocal axes of the conventional cell.", "The remaining notes are on the crystal's structure and ground state.", "A real form can lie above another if it is made at high pressure or temperature. DFT can also misrank two forms, as r²SCAN puts rutile above anatase, and hcp Co above bcc.", "Nd is calculated as trivalent, with its 4f electrons held in the core, so their moment and levels are left out. Its PAW file is pslibrary's, regenerated with an added f projector that was set by agreement with VASP.", "The gap in r²SCAN is usually too narrow, but the 4f levels that are left out, above all Pr's and Tb's, can really lie inside a wide gap, and make the real one narrower still."], "caution": "Some of these results are doubtful; see the notes after them.", "structure": {"cell": {"a": 6.692, "b": 7.127, "c": 8.307, "beta": 126.28}, "sites": [["Nd", "4e", 0.1849, 0.1519, 0.2811], ["As", "4e", 0.3106, 0.6619, 0.1975], ["O", "4e", 0.1075, 0.6573, 0.6084], ["O", "4e", 0.1731, 0.0038, 0.7463], ["O", "4e", 0.3483, 0.6064, 0.0191], ["O", "4e", 0.3931, 0.212, 0.1154]], "relaxed_in": "r²SCAN", "starting_structure": "a calculated one from the Materials Project"}, "values": {"electron_mass_mₑ": 0.49, "electron_masses_by_direction_mₑ": {"at 18° from the normal to the bc plane": 0.47, "along b": 0.5, "at 18° from c": 0.52}, "electron_density_of_states_mass_mₑ": 0.48, "effective_density_of_conduction_states_at_300_K_per_cm3": 8.4e+18, "conduction_bottom_at": "Γ", "distance_to_the_next_conduction_band_eV": 0.71, "hole_mass_mₑ": 6.2, "hole_masses_by_direction_mₑ": {"along b": 3.2, "at 10° from [101]": 11, "at 5° from [10−1]": 12}, "hole_density_of_states_mass_mₑ": 6.8, "effective_density_of_valence_states_at_300_K_per_cm3": 4.5e+20, "valence_top_at": "zone-boundary point k = (0.5, 0, 0)", "distance_to_the_next_valence_band_eV": 0.0}, "ground_state": {"method": "r²SCAN", "program": "our DFT code", "energy_above_hull_meV_per_atom": 9, "magnetic_order_without_4f_moments": "none"}, "notes_on_the_results": {"notes": ["The remaining notes are on the crystal's structure and ground state.", "The crystal lies 9 meV per atom above another structure of this formula, one from the Materials Project in space group I4_1/a."], "on_the_method": {"known_error": "We have no test on bands as narrow as its holes', whose masses depend strongly on the functional, and whose real carriers often hop as small polarons."}}, "run_times": {"this_property": ["Our DFT code, r²SCAN single point with band energies, 5 runs (24 atoms, 36 k-points): from 15 s (bands at 55 k-points) to 30 s (bands at 320 k-points) on 16 vCPUs (AMD EPYC), summing to 2.0 min.", "BoltzTraP2, band interpolation and Boltzmann transport (24 atoms, 8 bands, 544 irreducible k-points): 7 s on 4 vCPUs (AMD EPYC).", "Together these used 33 vCPU-minutes."]}}